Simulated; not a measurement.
{"film": "amorphous Ga–Zn oxide (Ga:Zn = 1:2)", "defect": "one H in an oxygen vacancy", "method": "Plane-wave PAW DFT in VASP 6.6.1, with the potentials In_d, Ga_d_GW, Zn, O and H, at 450 eV, in a periodic amorphous cell of about 72 metal atoms, made self-consistent at the one k-point (¼, ¼, ¼). Each run begins with a rough one in PBEsol, which in a charged cell gives a BRMIX warning, as it starts from neutral atoms. Every run is a single point at a structure that r²SCAN relaxed in our DFT code, in a cell that a learned potential had quenched. A defect's structure is a minimum from a search about one site. It needn't be the lowest there, nor its charge the stable one. The cell has one defect for about 100 O, and a uniform background cancels any charge. Its O are matched to the perfect film's by the least movement, which also names any vacant site, and a distance from the defect is from the nearest of that site and its H. r²SCAN and LAK are meta-GGAs, and HSE06 is a screened hybrid. A quadrupole coupling, as NMR sees it, is C_Q = eQV_zz/h, where V_zz is the largest principal value in size of the electric field gradient at the nucleus, with the atoms at rest and no spin. η is that tensor's asymmetry, from 0 to 1, and near 1 the sign of C_Q means little. Q is 2.85783 for ²H, −25.58 for ¹⁷O, 772 for ¹¹⁵In, 107 for ⁷¹Ga and 122 for ⁶⁷Zn, in mb (Pyykkö, Mol. Phys. 116, 1328, 2018), the last good to 8%. The cores are frozen, so their polarisation is left out. The atoms described are any H, any hydroxyl's O, the nearest metal to any H on metal and, where electrons are trapped, the nearby metal or pair of metals whose spheres gain most s electrons in r²SCAN. Beside an H, those must also match the metals that hold the electrons in our DFT code. If that leaves no O or no metal, the most changed one is added, which is that within 4 Å whose 1s level the defect moves most, up or down. In, Ga and Zn count as bonded to O within 2.65, 2.35 and 2.5 Å, and to H within 2.45, 2.2 and 2.25, and H to O within 1.3.", "film's_making": "The film is modelled by 7 cubic, periodic and stoichiometric cells of 156 atoms, with no surface and no hydrogen of their own. A learned potential cooled each from a melt, at 30 K/ps from 1,900 to 700 K, at no pressure. Most compositions were cooled more slowly, but those like this one then tend to crystallise. 1 more of this film's cells was dropped for beginning to crystallise. r²SCAN relaxed the cells to zero pressure, though a cube keeps a shear stress of about 1 GPa, and aged them: it put a vacancy (neutral, and +2) or a proton at each O, or a hydride beside each metal atom, relaxed, undid that and relaxed again, and kept any form that was over 0.04 eV lower with no O–O or metal–metal bond. A wider search can still find lower ones. A sputtered or ALD film isn't made so, and its structure may differ.", "known_errors": "Against PySCF's r²SCAN with all electrons in 11 small molecules, the gradients at In, Ga and Zn were on average 10 to 12% too small with the usual potentials, and 2 to 4% with semicore ones, which free the next s and p shells. With either they were about 4% too small at O, and 3% too large at H. In four cells of amorphous InGaZnO₄, semicore potentials raised In's by 10%, Ga's by 9% and Zn's by 4%. No value here is corrected for that. In five defects' cells with the usual potentials, a cutoff of 600 eV or four k-points moved an element's in r²SCAN by under 1% on average. No larger cell was tried, and no second code has repeated a film.", "lab_check": "Against seven measured couplings of Zn, Ga and O in crystalline oxides and hydroxides, r²SCAN's median miss was 20%, which misses our bar of 15%, LAK's 20% and HSE06's 18%. r²SCAN's were 20 to 26% too small at three Ga, 43% at the one Zn, and up to 17% too large at three O. With semicore potentials, which we tried afterwards, its median miss was 18%. We found none at In or H, or in a film.", "series": "Quadrupole couplings: single H atoms in oxygen vacancies in amorphous Ga–Zn oxide (Ga:Zn = 1:2)", "cell": {"name": "cell 5, site 113", "atoms_with_no_defect": "Ga24 Zn48 O84", "side_Å": 12.67, "film's_density_g/cm³": 5.14}, "charge": "−1", "hydrogen_is": "H on metal", "metals_about_the_vacant_site_in_the_perfect_film": "GaZn2", "atoms_within_4_Å_of_the_defect_or_described_below,_by_their_numbers_in_this_cell,_xyz_in_Å": "the vacant site: 1.27 0.52 -1.11; H 155: 0.00 0.00 0.00; Zn 44: 2.69 1.10 -1.23; Zn 32: 0.43 1.46 0.34; Ga 22: 1.14 -0.26 -2.50; O 80: 1.88 2.63 -0.26; Zn 56: 0.18 -2.40 -0.40; Zn 28: -0.46 -0.53 2.36; O 113: -0.43 -1.46 -2.07; O 133: 1.24 0.38 2.23; O 107: -1.89 1.32 -1.23; O 108: -2.09 0.17 1.57; O 141: -0.77 -2.31 1.32; O 105: 1.89 -2.01 0.39; Ga 20: -1.90 -0.28 -2.12; O 92: -0.09 0.74 -3.62; O 128: 3.65 0.28 0.50; Zn 58: -2.44 -1.57 0.58; Ga 14: 2.52 -0.75 1.53; O 131: -0.95 2.76 0.99; Ga 8: -2.50 1.86 0.53; O 98: 4.37 0.49 -2.21; O 153: 2.10 -1.54 -3.59; O 91: 2.19 3.14 -3.15; Zn 65: 0.47 2.59 -3.93; O 139: -3.27 -1.10 -1.13; Zn 64: 4.70 -0.85 -0.81; Zn 49: 3.70 -0.23 -3.91; Zn 37: 1.38 4.35 -1.89", "about_this_form": ["A wider search in r²SCAN has since found a lower form at this site and charge.", "Its H is bonded as at charge +1, and metals nearby trap the two further electrons. Except in Ga-rich films with no In, such forms nearly always lie over their site's form at +1 in HSE06, even with the Fermi level at the conduction edge."], "nuclei": [{"nucleus": "²H of atom 155", "is": "an H on metal", "neighbours_(and_how_many_O_each_metal_has)": "Zn at 1.56 Å (3 O); nearest O at 2.56 and 2.58 Å", "C_Q_MHz": {"r²SCAN": 0.068, "LAK": 0.07, "HSE06": 0.069}, "η": {"r²SCAN": 0.1, "LAK": 0.1, "HSE06": 0.1}}, {"nucleus": "¹⁷O of atom 133", "is": "the most changed O within 4 Å", "neighbours_(and_how_many_O_each_metal_has)": "Ga at 1.85 Å (4 O), Zn at 1.94 Å (4 O), Zn at 1.94 Å (4 O), Zn at 2.32 Å (3 O)", "from_the_defect_Å": 2.58, "in_the_perfect_film": "Ga at 1.88 Å (4 O), Zn at 1.96 Å (4 O), Zn at 1.97 Å (4 O), Zn at 2.17 Å (4 O)", "moved_from_there_Å": 0.35, "in_the_perfect_film_in_r²SCAN": {"C_Q_MHz": 1.88, "η": 0.85}, "C_Q_MHz": {"r²SCAN": 3.71, "LAK": 3.52, "HSE06": 3.84}, "η": {"r²SCAN": 0.56, "LAK": 0.54, "HSE06": 0.58}}, {"nucleus": "⁶⁷Zn of atom 32", "is": "the nearest metal to an H on metal", "neighbours": "O at 1.95, 2.00 and 2.32 Å; H at 1.56 Å; nearest metal Zn at 2.77 Å", "from_the_defect_Å": 1.56, "in_the_perfect_film": "O at 1.90, 1.94, 2.03 and 2.17 Å; nearest metal Zn at 2.80 Å", "moved_from_there_Å": 0.25, "in_the_perfect_film_in_r²SCAN": {"C_Q_MHz": -28.2, "η": 0.51}, "C_Q_MHz": {"r²SCAN": 35.5, "LAK": 36.3, "HSE06": -36.5}, "η": {"r²SCAN": 0.98, "LAK": 0.97, "HSE06": 0.99}}, {"nucleus": "⁷¹Ga of atom 22", "is": "a metal with a share of the trapped electrons", "neighbours": "O at 1.94, 1.94 and 2.02 Å; nearest metal Zn at 2.43 Å", "from_the_defect_Å": 1.6, "in_the_perfect_film": "O at 1.77, 1.83, 1.86 and 1.91 Å; nearest metal Ga at 2.93 Å", "moved_from_there_Å": 0.34, "s_electrons_gained_in_r²SCAN": 0.16, "in_the_perfect_film_in_r²SCAN": {"C_Q_MHz": -21.1, "η": 0.85}, "C_Q_MHz": {"r²SCAN": -28.3, "LAK": -29.9, "HSE06": -29.5}, "η": {"r²SCAN": 0.79, "LAK": 0.75, "HSE06": 0.78}}, {"nucleus": "⁶⁷Zn of atom 44", "is": "a metal with a share of the trapped electrons", "neighbours": "O at 1.98, 2.04 and 2.14 Å; nearest metal Ga at 2.43 Å", "from_the_defect_Å": 1.54, "in_the_perfect_film": "O at 1.93, 1.95, 1.96 and 2.09 Å; nearest metal Zn at 2.80 Å", "moved_from_there_Å": 0.48, "s_electrons_gained_in_r²SCAN": 0.06, "in_the_perfect_film_in_r²SCAN": {"C_Q_MHz": -23.3, "η": 0.47}, "C_Q_MHz": {"r²SCAN": 24.8, "LAK": 25.6, "HSE06": 25.6}, "η": {"r²SCAN": 0.43, "LAK": 0.39, "HSE06": 0.39}}], "other_atoms_within_4_Å": {"columns": "the atom (and its neighbours), its distance from the defect in Å, C_Q in MHz in the perfect film in r²SCAN, the same here in r²SCAN, LAK and HSE06, and η here in r²SCAN", "rows": ["O 80 (GaZn3) 2.36 -2.06 -3.58 -3.30 -3.74 0.77", "Zn 56 (4 O) 2.44 18.6 20.3 20.6 20.5 0.45", "Zn 28 (4 O) 2.46 25.5 25.6 26.1 26.0 0.57", "O 113 (Ga2Zn2) 2.57 2.46 2.82 2.70 2.90 0.81", "O 107 (Ga3) 2.61 4.24 5.04 4.76 5.22 0.42", "O 108 (GaZn3) 2.62 -2.09 -2.19 -2.15 -2.21 0.42", "O 141 (GaZn3) 2.77 -3.63 -3.66 -3.53 -3.80 0.45", "O 105 (GaZn2) 2.79 4.44 4.10 3.83 4.31 0.93", "Ga 20 (4 O) 2.86 -7.1 7.9 8.1 8.1 0.72", "O 92 (Ga2Zn) 2.87 4.77 3.98 3.75 4.07 0.40", "O 128 (GaZn3) 2.88 -2.69 -2.11 -2.02 -2.21 0.93", "Zn 58 (5 O) 2.96 -15.3 -16.3 -16.7 -16.7 0.63", "Ga 14 (4 O) 3.04 -10.6 11.4 11.5 11.9 0.44", "O 131 (Ga2Zn) 3.08 4.99 4.59 4.26 4.76 0.58", "Ga 8 (5 O) 3.16 -23.6 -25.1 -25.4 -26.3 0.35", "O 98 (Zn4) 3.28 -1.28 0.99 0.95 1.04 0.06", "O 153 (GaZn3, was GaZn2) 3.33 4.09 3.04 2.83 3.16 0.56", "O 91 (GaZn2) 3.45 4.20 4.67 4.44 4.83 0.92", "Zn 65 (4 O) 3.59 19.3 23.6 24.0 24.2 0.20", "O 139 (Ga2Zn2) 3.63 1.80 -1.81 -1.71 -1.92 0.97", "Zn 64 (4 O) 3.70 20.8 19.0 19.5 19.3 0.43", "Zn 49 (4 O) 3.78 17.2 19.6 20.0 20.0 0.43", "Zn 37 (5 O) 3.91 34.1 -30.3 -30.7 -31.6 0.79"]}, "run_times": ["r²SCAN ground state, with core levels and field gradients, in VASP, 2 runs (156 atoms): 606 to 636 s each on 16 vCPUs (AMD EPYC).", "LAK ground state, with core levels and field gradients, in VASP (156 atoms): 862 s on 16 vCPUs (AMD EPYC).", "HSE06 ground state, with core levels and field gradients, in VASP (156 atoms): 3,550 s on 16 vCPUs (Intel Xeon)."]}